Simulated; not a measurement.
{"formula": "AcAlWO6", "space_group": "P-31c", "property": "relaxed structure and formation energy", "method": {"name": "r²SCAN", "program": "dft", "known_error": "On oxides and halides in our tests, it missed measured formation enthalpies by 0.07 eV per atom and volumes by 1% on average."}, "notes": ["A learned potential took the relaxation's first steps, and DFT finished it. No distortion of lower symmetry was looked for, except any that an order of spins or orbitals brings, so the crystal may be unstable against one.", "The values with spin–orbit coupling rest on a further run, with no atom moved. All the others leave it out.", "The hull is built from a list of measured and predicted phases of these elements, in the same method. Most of those were relaxed by a learned potential and then loosely by DFT, which in a few left the potential's cell as it was.", "In our tests the cohesive energies of 22 transition metals missed by 0.4 eV per atom on average, and a compound carries its elements' errors in proportion.", "The formation energy is relative to fcc Al, fcc Ac, bcc W and O₂ molecules.", "Our list of phases has no other structure of this formula, so none was compared.", "Actinium has no stable isotope, so this crystal is radioactive.", "In a wide-gap oxide of Ti, V, Nb, Ta, Mo or W, the gap in r²SCAN is typically 0 to 15% below the measured edge of absorption, by our tests.", "With spin–orbit coupling a gap in r²SCAN is usually too narrow, so it needn't be nearer the real one than the gap without."], "structure": {"cell": {"a": 5.095, "c": 10.693}, "sites": [["Al", "2c", "1/3", "2/3", 0.25], ["Ac", "2b", 0, 0, 0], ["W", "2d", "2/3", "1/3", 0.25], ["O", "12i", 0.0018, 0.3879, 0.1493]], "relaxed_in": "r²SCAN", "before_relaxation": {"source": "a calculated one from the Alexandria database", "space_group": "P-31c", "cell": {"a": 5.161, "c": 10.766}, "sites": [["Al", "2c", "1/3", "2/3", 0.25], ["Ac", "2b", 0, 0, 0], ["W", "2d", "2/3", "1/3", 0.25], ["O", "12i", 0.0034, 0.384, 0.149]]}}, "values": {"formation_energy_eV_per_atom": -3.091, "energy_above_hull_meV_per_atom": 42, "cohesive_energy_eV_per_atom": 6.66, "band_gap_eV": 3.43, "gap_is_direct": true, "least_direct_gap_eV": 3.43, "density_g_per_cm3": 7.37, "volume_Å3_per_atom": 13.36, "magnetic_order": "none", "formation_energy_with_spin_orbit_eV_per_atom": -3.084, "band_gap_with_spin_orbit_eV": 3.31, "least_direct_gap_with_spin_orbit_eV": 3.31, "dimensions_of_bonding": 3, "is_polar": false, "nearest_neighbours_Å": {"Al–O": 1.91, "W–O": 1.92, "Ac–O": 2.54}, "neighbours": {"Al": "6 O at 1.91 Å [AlO₆ octahedron, angles 80 to 100°]", "Ac": "6 O at 2.54 Å [AcO₆ octahedron, angles 85 to 95°]", "W": "6 O at 1.92 Å [WO₆ octahedron, angles 79 to 100°]", "O": "1 Al at 1.91 Å, 1 W at 1.92 Å (Al–O–W 101°) and 1 Ac at 2.54 Å"}, "shortest_distances_of_other_pairs_Å": {"Al–W": 2.94, "Al–Ac": 3.98, "Ac–W": 3.98}, "lowest_mixture_of_other_formulas": [{"formula": "Ac2W2O9", "space_group": "P-1", "share_of_atoms": 0.722, "formation_energy_eV_per_atom": -3.066, "structure_is_by_analogy": true}, {"formula": "Al2O3", "space_group": "R-3c", "share_of_atoms": 0.278, "formation_energy_eV_per_atom": -3.308, "structure_is_from": "the Materials Project"}], "energy_above_that_mixture_meV_per_atom": 42}, "notes_on_the_results": {"notes": ["Through its 6 O, Al shares edges with 3 W, and corners with 6 Ac. Through its 6 O, Ac shares corners with 6 Al and 6 W. Through its 6 O, W shares edges with 3 Al, and corners with 6 Ac.", "No moments survive from a start with parallel spins.", "The band gap is direct, at Γ."]}, "run_times": {"relaxation_and_ground_state": ["The learned potential PET-MAD, first guess at the structure, which DFT may not use (18 atoms): 11 s on 4 vCPUs (Intel Xeon).", "r²SCAN single point, 3 runs (18 atoms): from 14 s (32 k-points) to 40 s (48 k-points, spin-polarised) on 4 vCPUs (Intel Xeon), summing to 85 s.", "r²SCAN relaxation (18 atoms, 48 k-points, 6 steps): 88 s on 4 vCPUs (Intel Xeon).", "r²SCAN single point with band energies, 2 runs (18 atoms, 48 k-points): 17 s (bands at 3 k-points) and 32 s (bands at 35 k-points) on 4 vCPUs (Intel Xeon).", "r²SCAN+SOC single point with band energies, 2 runs (18 atoms, 32 k-points): 45 s (bands at 7 k-points) and 2.8 min (with a search for the band edges over many further k-points) on 16 vCPUs (Intel Xeon).", "Together these used 73 vCPU-minutes."]}}